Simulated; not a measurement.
{"formula": "Ga5As3Se3", "space_group": "Pmm2", "property": "point defect", "of": {"defect": "Cr on Ga's site", "site": ["Ga", "2g", 0, 0.3419, 0.0079]}, "method": {"name": "r²SCAN+rVV10 supercell at one k-point, searched from several starting structures in PBEsol, corrected for its size, and set against HSE06's band edges", "program": "VASP 6.6.1, with our DFT code for the band edges and the permittivity, and pydefect 0.10.1 for the correction", "known_error": "Twenty-nine levels of Ti to Cu, nearly all in tetrahedral semiconductors, were 0.2 eV from measured ones on average, but both in gaps of over 3.5 eV were 0.8 too high; formation energies were 0.5 eV off for Schottky and Frenkel pairs, nearly all in halides, and a like calculation of neutral oxygen vacancies was 0.8 eV off."}, "notes": ["Charges from +3 to −3 were calculated, in a supercell of 55 atoms whose images lie 9.7 Å apart. There, at one mean-value k-point, away from Γ, VASP relaxed 44 defect structures with PBEsol, and then, with r²SCAN+rVV10, the best at each charge that the defect held. A relaxation stops, often at its first step in the second functional, once it is predicted to gain under 4 meV more in the first or 8 meV in the second, and that gain is counted. One that runs out of steps may have up to 50 meV left. The size correction (after Kumagai and Oba) uses a static permittivity of 11.1 to 12.8 by axis. Of three sites it is on the one that is lowest at a charge of +3, by 0.19 and 0.26 eV in PBEsol. Its other charges were started only there, and on another site its levels may differ.", "Where Cr has a partly filled d or f shell, its levels are less sure, since r²SCAN misplaces such a shell."], "caution": "Some of these results are doubtful; see the notes after them.", "values": {"host_band_gap_eV": 1.47, "stable_charges": [1, 0, -1], "transition_levels": [{"charges": "+1/0", "above_valence_band_eV": 0.08, "below_conduction_band_eV": 1.39}, {"charges": "0/-1", "above_valence_band_eV": 0.93, "below_conduction_band_eV": 0.54}], "formation_energy_with_fermi_level_at_valence_band_top_eV": {"+1": 1.2, "0": 1.28, "-1": 2.21, "-2": 3.95}, "formation_energy_with_fermi_level_in_mid_gap_eV": 1.28, "growth_for_these_energies": {"favours_the_defect": "most", "chemical_potentials_from_elements_at_0_K_eV": {"Cr": -1.02, "Ga": -0.59}, "in_equilibrium_with": ["the phases into which the crystal would decompose, in its place", "solid Ga₂Se₃ from the Materials Project", "solid GaCrSe₃ from the Materials Project"]}, "unpaired_electrons": {"+1": 2, "0": 3, "-1": 4}, "capture_of_a_carrier": {"charge_before": -1, "captures": "hole", "zero_phonon_line_eV": 0.93, "relaxation_energy_eV": 0.16, "mean_phonon_energy_meV": 22, "huang_rhys_factor": 7.4, "classical_barrier_to_nonradiative_capture_eV": 0.89, "emission_peak_if_radiative_eV": 0.76, "emission_width_at_300_K_eV": 0.22}}, "structure": {"cell": {"a": 3.932, "b": 11.768, "c": 5.62}, "sites": [["Ga", "1a", 0, 0, 0], ["Ga", "2g", 0, 0.3419, 0.0079], ["Ga", "2h", 0.5, 0.1695, 0.5033], ["As", "1c", 0.5, 0, 0.2541], ["As", "2g", 0, 0.1718, 0.7573], ["Se", "1b", 0, 0.5, 0.7553], ["Se", "2h", 0.5, 0.3454, 0.2768]], "relaxed_in": "r²SCAN+rVV10", "starting_structure": "a calculated one, made by putting other elements into a structure from the Materials Project or the Crystallography Open Database and relaxing it with the learned potential PET-OMat"}, "ground_state": {"method": "r²SCAN+rVV10", "program": "our DFT code", "energy_above_hull_meV_per_atom": 7, "magnetic_order": "none"}, "notes_on_the_results": {"notes": ["Aligned by the mean electrostatic potential, HSE06's valence-band top lies 0.28 eV below r²SCAN+rVV10's, and its conduction-band bottom 0.26 eV above r²SCAN+rVV10's, whose gap is 0.93 eV with the supercell's settings. Unless it is said below, a deep level stays put while those edges move, so its depth changes by that edge's shift.", "At a charge of +1, with two unpaired electrons and 76% of the atoms' spin on one Cr, it has 3 Se at 2.28 to 2.40 Å and 1 As at 2.46 Å, where Ga had 3 Se at 2.34 to 2.48 Å and 1 As at 2.45 Å. At a charge of 0, with three unpaired electrons and 85% of the atoms' spin on one Cr, it has 3 Se at 2.33 to 2.47 Å and 1 As at 2.50 Å, where Ga had 3 Se at 2.34 to 2.48 Å and 1 As at 2.45 Å. At a charge of −1, with four unpaired electrons and 89% of the atoms' spin on one Cr, it has 3 Se at 2.37 to 2.52 Å and 1 As at 2.59 Å, where Ga had 3 Se at 2.34 to 2.48 Å and 1 As at 2.45 Å, and lies 0.3 Å off the site.", "These energies put the crystal 7 meV per atom above its competing phases of other formulas, which is within the functional's error, so it is taken as level with them, which narrows the chemical potentials' range or fixes them.", "At a charge of −1 the defect can capture a hole from the valence-band top, which frees 0.93 eV. The atoms then move, by 2.7 amu^½ Å in mass-weighted distance, and give 0.16 eV to phonons, so the emission peaks at 0.76 eV. Of that relaxation, 0.05 eV is the correction for the cell's size, mostly for the ions' polarisation beyond it. The motion and its forces are only those within the cell. By the forces that set off that motion, the phonons' mean energy is 22 meV, and so the Huang–Rhys factor is 7.4. That makes the band 0.14 eV wide at half its height in the cold, and 0.22 eV at 300 K. The two states' parabolas cross 0.89 eV up, which is the classical barrier to capture without light. Any error in HSE06's gap passes into these energies. Stiff modes rule the phonons' mean energy, so the Huang–Rhys factor is a lower bound. This isn't the light of a transition within Cr's own d or f shells, which wasn't calculated. In our tests in GaN, this method's emission peaks were 0.15 to 0.9 eV too low.", "With the Fermi level at the valence-band top, the formation energy is 3.41 eV at a charge of +3 and 6.36 eV at −3. By these runs those charges are never stable, and in a larger cell the defect may not keep them.", "The level (+1/0) lies inside r²SCAN's own valence band, and would leave the gap if it moved with that edge to HSE06's. The level (+1/0) lies so near the valence-band top that the charge +1 may not be stable. Only the nearest neighbours are listed, so longer bonds may be left out.", "The remaining notes are on the crystal's structure and ground state.", "At its size, the gap in r²SCAN+rVV10 is typically 20 to 40% too narrow, by our tests, and can be under half the real one."]}, "run_times": {"this_property": ["Our DFT code, r²SCAN single point, 2 runs (11 atoms): 19 s (32 k-points) and 36 s (140 k-points) on 4 vCPUs (AMD EPYC).", "Our DFT code, r²SCAN single point with band energies (11 atoms, 100 k-points, bands at 118 k-points): 21 s on 16 vCPUs (AMD EPYC).", "Our DFT code, r²SCAN single point with band energies (11 atoms, 100 k-points, bands at 26 k-points): 25 s on 4 vCPUs (AMD EPYC).", "Our DFT code, HSE06 single point with band energies (11 atoms, 64 k-points, bands at 1 k-point): 3.2 min on 16 vCPUs (Intel Xeon).", "Our DFT code, r²SCAN single point with band energies (11 atoms, 72 k-points, bands at 4 k-points): 24 s on 4 vCPUs (Intel Xeon).", "Our DFT code, r²SCAN DFPT Γ-point phonons, permittivity and Born charges with their ground state (11 atoms, 100 k-points, further k-points of its own for the field's response): 3.0 min on 16 vCPUs (Intel Xeon).", "pydefect, finite-size charge corrections, 46 runs: 1 to 3 s each on 4 vCPUs, summing to 71 s.", "Its runs, timed or not, include those on the perfect crystal, and any on an element, but not those behind its hull of competing phases."]}}